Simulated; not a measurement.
{"formula": "Pa2Ir6B", "space_group": "Fm-3m", "property": "orbital make-up of the electronic states", "method": {"name": "r²SCAN, with Löwdin's projections of the states", "program": "our DFT code", "known_error": "In our tests on 61 crystals, our DFT code and VASP agreed within 0.05 eV on a centre and 1 point on a share nine times in ten, but another choice of orbitals often changes a share by 10 to 60% of itself, and typically moves a centre by 0.1 eV, or by 0.3 for an early metal's d and 0.7 for a metal's p."}, "notes": ["Our DFT code projects the states on free atoms' orbitals, made orthogonal by Löwdin's method, and our own script averages over energy, so counts and shares are approximate.", "A shell's centre is the mean energy of the middle 80% of its filled states, over all its element's atoms, and its marks are the means around their 10% and 90% points. Its count includes its share of the bonds, so a formally empty shell has one too.", "Energies are from the Fermi level, and states are counted down to −12 eV, or −17 for Pa 6d and B 2p. A shell may have gaps between its marks, so its centre is a mean and needn't be a level. Weight in a distant band can pull a mark far out, and the centre too.", "In reality the 5f states of Pa are much changed by spin–orbit coupling and by correlation, which are left out, so their figures are only a rough guide.", "Densities of states are of both spins, and are converged to about 5%, except beside narrow peaks and in dips. Those at the Fermi level are averaged over about 0.1 eV, so beside a steep edge they take in its tail.", "The rest of the states lies in shells that aren't named, such as most elements' outer s, or in no orbital, as between the atoms. Most metals' empty p shells aren't projected on, so their neighbours' counts and shares take in part of that weight.", "The d shell of Pa is wide enough to take in part of the neighbours' states, so its weight in the filled states and at the Fermi level can be too high.", "These states are calculated without spin–orbit coupling, which would split Ir 5d.", "The remaining notes are on the crystal's structure and ground state.", "Few compounds of Pa have been made, so a missing competing phase is likelier than usual.", "DFT can miss strong correlation in the 5f bands of protactinium, so the real states at the Fermi level may be quite different."], "structure": {"cell": {"a": 8.285}, "sites": [["Pa", "8c", 0.25, 0.25, 0.25], ["Ir", "24e", 0.2567, 0, 0], ["B", "4a", 0, 0, 0]], "relaxed_in": "r²SCAN", "starting_structure": "a calculated one, made by putting other elements into a structure from the Materials Project or the Crystallography Open Database and relaxing it with the learned potential PET-OMat"}, "values": {"filled_shells": {"Pa 6d": {"electrons_per_atom": 3.2, "centre_eV": -4.32, "lower_mark_eV": -6.9, "upper_mark_eV": -1.8}, "Pa 5f": {"electrons_per_atom": 1.7, "centre_eV": -2.82, "lower_mark_eV": -5.1, "upper_mark_eV": -1.0}, "Ir 5d": {"electrons_per_atom": 7.8, "centre_eV": -3.64, "lower_mark_eV": -6.1, "upper_mark_eV": -1.4}, "B 2p": {"electrons_per_atom": 2.5, "centre_eV": -5.95, "lower_mark_eV": -7.8, "upper_mark_eV": -2.4}}, "states_at_the_fermi_level_per_eV_per_atom": 0.47, "mean_states_per_eV_per_atom_in_ranges_from_the_fermi_level": {"−1.5 to 0 eV": 0.46, "−0.3 to 0 eV": 0.54, "0 to 0.3 eV": 0.32, "0 to 1.5 eV": 2.05}, "shares_at_the_fermi_level_percent": {"Ir 5d": 85, "Pa 5f": 10, "Pa 6d": 3, "the rest": 3}, "states_at_the_fermi_level_per_eV_per_atom_of_its_element": {"Pa 6d": 0.058, "Pa 5f": 0.2, "Ir 5d": 0.6, "B 2p": 0.01}}, "ground_state": {"method": "r²SCAN", "program": "our DFT code", "energy_above_hull_meV_per_atom": 0, "magnetic_order": "none"}, "notes_on_the_results": {"notes": ["Within 1.5 eV of the Fermi level the density of states, per eV and atom and averaged over about 0.1 eV, is highest (5.26) at +1.25 eV. It stays above half of that from +0.93 to +1.43 eV. Within 1.5 eV of the Fermi level it is lowest (0.23) at +0.30 eV."]}, "run_times": {"this_property": ["Our DFT code, r²SCAN single point with density of states (9 atoms, 8×8×8 k-mesh, 14×14×14 k-mesh for the density of states): 43 s on 4 vCPUs (Intel Xeon)."]}}